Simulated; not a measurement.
{"formula": "NiPdF6", "space_group": "R-3", "property": "surface energy and band edges", "of": {"face": "(0 1 -1 2)", "termination": "half a plane of F, with 2 F at 1.22 Å and NiPd at 1.76 Å beneath it as cut"}, "method": {"name": "r²SCAN+U (U = 2.4 eV on Ni) on a slab, with HSE06 for the band edges that are marked so", "program": "dft", "known_error": "Magnets with a gap are untested, and on ten faces of other crystals ionisation energies were on average 0.8 eV too low in r²SCAN and 0.4 eV off in HSE06, and up to 1.7 and 1.1 too low. No slab in those tests had a U."}, "notes": ["The slab was started in the crystal's magnetic order, and no other was tried at the face.", "The band edges are the crystal's own, and leave out the face's states in the gap.", "The moments are sizes, for each element's outermost atoms, however deep those lie. Each is within a sphere whose radius is about 0.4 of its atom's shortest bond, so a change in that bond at the face changes the value by that alone.", "The cut leaves half of one plane on each side, and a face that ends in a whole plane can have very different values.", "The cut breaks 7.7 Ni–F (1.99 Å) bonds per nm², for the two new faces together.", "With a U, the d or f electrons at a face may have several states, and no other was sought.", "The slab is bare and stoichiometric. A learned potential (PET-OMat) chose its cut and starting positions, from which r²SCAN+U relaxed it, with its middle held. A reconstruction may have been missed.", "The remaining notes are on the crystal's structure and ground state.", "In our tests on five chlorides and bromides, the gap in r²SCAN with a U was up to 1.5 eV too narrow. We have tested no fluoride, whose gap may be several eV too narrow.", "r²SCAN+U can choose the wrong magnetic order, or give one to a crystal that really has none."], "structure": {"cell": {"a": 4.897, "c": 13.543}, "sites": [["Ni", "3a", 0, 0, 0], ["Pd", "3b", 0, 0, 0.5], ["F", "18f", -0.0077, 0.3449, 0.751]], "relaxed_in": "r²SCAN+U (U = 2.4 eV on Ni)", "starting_structure": "a calculated one from the Materials Cloud three-dimensional crystals database, as copied in the data set Massive Atomic Diversity", "slab": {"atoms": 40, "thickness_A": 18.0, "surface_cell": {"a": 4.9, "b": 5.33, "gamma": 90.0}}}, "values": {"surface_energy_J_per_m2": 0.5, "ionisation_energy_eV": 9.52, "electron_affinity_eV": 7.38, "ionisation_energy_hse06_eV": 10.36, "electron_affinity_hse06_eV": 7.0, "gap_at_face_eV": 1.88, "filled_surface_states_above_valence_top_eV": 0.15, "empty_surface_states_below_conduction_bottom_eV": 0.11, "tensile_surface_stress_averaged_over_directions_N_per_m": 0.6, "outer_atoms_move_out_from_slab_middle_A": {"F": 0.01}, "moment_within_spheres_of_topmost_atoms_μB": {"Ni": 1.71}, "their_moment_within_spheres_in_the_crystal_μB": {"Ni": 1.73}}, "ground_state": {"method": "r²SCAN+U", "program": "dft", "energy_above_hull_meV_per_atom": 0, "magnetic_order": "ferromagnetic"}, "run_times": {"this_property": ["The learned potential PET-OMat, first guess at the structure, which DFT may not use (8 atoms): 11 s on 4 vCPUs (AMD EPYC).", "The learned potential PET-OMat, screening and relaxations of candidate slabs, 3 runs (at most 96 atoms): from 63 s (1 face) to 9.3 min (14 faces) on 16 vCPUs, summing to 12 min.", "r²SCAN+U relaxation in a fixed cell, 6 runs (spin-polarised, cell with vacuum): from 28 s (24 atoms, 16 k-points, 7 steps) to 3.3 min (80 atoms, 8 k-points, 4 steps) on 16 vCPUs, summing to 8.6 min.", "r²SCAN+U single point, 10 runs (spin-polarised): from 15 s (16 atoms, 90 k-points) to 1.7 min (80 atoms, 15 k-points, cell with vacuum) on 16 vCPUs (AMD EPYC), summing to 7.6 min.", "r²SCAN+U single point, 2 runs (spin-polarised): 17 s (8 atoms, 140 k-points) and 37 s (16 atoms, 90 k-points) on 4 vCPUs (AMD EPYC).", "r²SCAN+U single point with band energies, 3 runs (spin-polarised, cell with vacuum): from 88 s (40 atoms, 20 k-points, bands at 38 k-points) to 3.3 min (80 atoms, 15 k-points, bands at 22 k-points) on 16 vCPUs (AMD EPYC), summing to 8.0 min.", "r²SCAN+U single point with band energies (8 atoms, 98 k-points, bands at 1 k-point, spin-polarised): 8 s on 4 vCPUs (AMD EPYC).", "HSE06 single point with band energies (8 atoms, 98 k-points, bands at 3 k-points, spin-polarised): 26 s on 16 vCPUs (AMD EPYC).", "HSE06 single point, 3 runs (spin-polarised, cell with vacuum): from 9.1 min (24 atoms, 9 k-points) to 67 min (48 atoms, 6 k-points) on 16 vCPUs (AMD EPYC), summing to 2.0 h.", "Together these used 42 vCPU-hours.", "These runs were for 3 cuts of its faces together."]}}